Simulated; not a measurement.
{"formula": "RuCu2Al3", "space_group": "P4/mmm", "property": "Bader charges", "method": {"name": "r²SCAN, with Bader's analysis of the density", "program": "our DFT code", "known_error": "In our tests on over 100 crystals, our DFT code's and VASP's mean charges of an element differed by 0.01 e in the median, and by about 0.3 e at most, in perchlorates, where our DFT code's match a calculation with all the electrons."}, "notes": ["Sites are numbered by element in the order of the structure's list, and are given only where an element's atoms differ by 0.05 e or more.", "A Bader charge is not an oxidation state: in a salt it's usually smaller, and in an alloy it also counts how the atoms share the space.", "Our own script averages the atoms' charges, and gives any maximum of the density on a bond between two like atoms of a non-metal or metalloid to those atoms.", "Electrons between the atoms, as in an electride, count as an atom's unless the density has a maximum there."], "structure": {"cell": {"a": 3.014, "c": 8.641}, "sites": [["Ru", "1a", 0, 0, 0], ["Cu", "2g", 0, 0, 0.3332], ["Al", "1d", 0.5, 0.5, 0.5], ["Al", "2h", 0.5, 0.5, 0.16]], "relaxed_in": "r²SCAN", "starting_structure": "a calculated one from the Alexandria database"}, "values": {"mean_charges_e": {"Ru": -2.69, "Cu": -1.22, "Al": 1.71}, "charges_of_unlike_sites_e": {"Al1": 1.26, "Al2": 1.94}, "mean_basin_volumes_Å3": {"Ru": 23.4, "Cu": 17.2, "Al": 6.9}}, "ground_state": {"method": "r²SCAN", "program": "our DFT code", "energy_above_hull_meV_per_atom": 37, "magnetic_order": "none"}, "run_times": {"this_property": ["Our DFT code, r²SCAN single point with Bader charges (6 atoms, 1,024 k-points): 16 s on 4 vCPUs (AMD EPYC)."]}}